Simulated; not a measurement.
{"formula": "C6H8K2O8", "space_group": "P2_1/c", "property": "refractive index and optical absorption", "method": {"name": "r²SCAN+rVV10 by independent particles, moved to HSE06's gap, without excitons, local fields, phonons or spin–orbit coupling", "program": "dft", "known_error": "In our tests on 54 crystals with direct gaps over 1.2 eV, it missed the refractive index measured below the gap by 3% on average, while Abbe numbers were about a quarter too high, and absorption near the edge was often only half the measured."}, "notes": ["The onsets share the error of HSE06's gap. In our tests on 19 crystals other than halides to which it gave over 6 eV, HSE06 missed the measured gap, mostly an edge of absorption, by 0.65 eV on average, and was usually too narrow.", "Coordinates of k are in the reciprocal axes of the conventional cell.", "The remaining notes are on the crystal's structure and ground state.", "The gap in r²SCAN+rVV10 is typically 20 to 30% too narrow, by our tests."], "values": {"refractive_index_at_long_wavelengths": 1.6, "electronic_permittivity": 2.55, "refractive_index_at_589_nm": 1.61, "refractive_index_at_589_nm_by_polarisation": {"along b": 1.56, "at 7° from c": 1.6, "nearly perpendicular to the bc plane": 1.66}, "birefringence_at_long_wavelengths": 0.096, "birefringence_at_589_nm": 0.1, "abbe_number": 67, "onset_of_direct_absorption_at_1_per_μm_eV": 6.69, "onset_above_band_gap_eV": 0.04, "onset_of_direct_absorption_at_10_per_μm_eV": 6.73, "direct_absorption_at_589_nm_per_μm": 0, "efficiency_of_an_ideal_solar_cell_0.5_μm_thick_by_direct_absorption_percent": 0.0}, "structure": {"cell": {"a": 4.898, "b": 7.067, "c": 13.028, "beta": 95.1}, "sites": [["K", "4e", 0.0421, 0.1991, 0.1828], ["H", "4e", 0.0856, 0.1928, 0.9294], ["H", "4e", 0.2553, 0.5301, 0.0622], ["H", "4e", 0.3678, 0.6804, 0.4767], ["H", "4e", 0.4529, 0.5245, 0.8054], ["C", "4e", 0.4369, 0.6411, 0.6374], ["C", "4e", 0.4709, 0.5525, 0.0487], ["C", "4e", 0.4856, 0.2333, 0.9619], ["O", "4e", 0.1944, 0.6666, 0.659], ["O", "4e", 0.2225, 0.1873, 0.9896], ["O", "4e", 0.3519, 0.52, 0.8679], ["O", "4e", 0.3861, 0.0497, 0.8061]], "relaxed_in": "r²SCAN+rVV10", "starting_structure": "a measured one from the Crystallography Open Database"}, "ground_state": {"method": "r²SCAN+rVV10", "program": "dft", "energy_above_hull_meV_per_atom": 140, "magnetic_order": "none"}, "notes_on_the_results": {"notes": ["Every transition is moved up by 1.31 eV, which makes the least direct gap 6.69 eV, as in HSE06. The band gap in HSE06 is 6.65 eV, and without phonons nothing is absorbed between the two.", "The transition across r²SCAN+rVV10's least direct gap, at the zone-boundary point k = (0.5, 0, 0), is weak: its Kane energy 2|p|²/m is 0.35 eV, as a mean over polarisations. That is summed over the 2 transitions within about 0.03 eV of the lowest. The first transition at that point whose mean Kane energy is 1 eV or more lies 1.36 eV higher. But absorption is strong just above that gap, so the transition across the least direct gap doesn't describe the edge.", "Some polarisation reaches 1 per μm at 6.69 eV, and at 6.83 eV all of them do, a spread of 0.15 eV. The first polarisation lies at 32° from c and the last at 23° from a, 76° apart.", "Up to 14 eV, the mean ε₂, smoothed, has peaks of 0.87 at 6.8 eV, 2.6 at 8.2 eV and 2.8 at 11.0 eV."]}, "run_times": {"this_property": ["HSE06 single point with band energies (48 atoms, 18 k-points, bands at 8 k-points): 48 s on 16 vCPUs (AMD EPYC).", "r²SCAN+rVV10 single point with independent-particle optics, 2 runs (48 atoms, 36 k-points): 21 s (1 k-point for the optics, 77 empty bands) and 4.3 min (112 empty bands) on 16 vCPUs (AMD EPYC).", "Together these used 87 vCPU-minutes."]}}